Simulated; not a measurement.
{"formula": "Mg8RhAg2", "space_group": "C2/m", "property": "plasma frequency and Fermi velocity", "method": {"name": "r²SCAN", "program": "The DFT code and BoltzTraP2 26.3.1", "known_error": "In our tests on 28 metals, its plasma frequencies missed the measured ones by 13% in the median and were mostly too high, most of all in the magnets Fe and FeSn, at 1.7 and 2.6 times the measured."}, "notes": ["BoltzTraP2 interpolated the bands from 5615 irreducible k-points. The sums over the Fermi surface are at 300 K, without spin–orbit coupling. The plasma frequency is Drude's, unscreened. All electrons are taken to have one mean free path λ, which isn't calculated. Correlations that make electrons heavier are left out."], "structure": {"cell": {"a": 15.001, "b": 4.631, "c": 6.623, "beta": 112.15}, "sites": [["Mg", "4i", 0.1057, 0, 0.426], ["Mg", "4i", 0.1602, 0, 0.9223], ["Mg", "4i", 0.3229, 0, 0.7654], ["Mg", "4i", 0.4785, 0, 0.2186], ["Rh", "2a", 0, 0, 0], ["Ag", "4i", 0.3128, 0, 0.3287]], "relaxed_in": "r²SCAN", "starting_structure": "a calculated one from the Alexandria database"}, "values": {"plasma_frequency_eV": 5.78, "rms_fermi_velocity_1e5_m_per_s": 8.6, "resistivity_times_mean_free_path_1e-16_ohm_m2": 13.2, "lowest_plasma_frequency_eV": 4.95, "highest_plasma_frequency_eV": 6.35, "resistivity_times_mean_free_path_along_best_axis_1e-16_ohm_m2": 10.9, "resistivity_times_mean_free_path_along_worst_axis_1e-16_ohm_m2": 17.4}, "ground_state": {"method": "r²SCAN", "program": "dft", "energy_above_hull_meV_per_atom": 40, "magnetic_order": "none"}, "notes_on_the_results": {"notes": ["The plasma frequency is 6.35 eV at 4° from c, 5.96 along b and 4.95 at 4° from the normal to the bc plane, with a root mean square of 5.78. On their own k-mesh, these sums have 0.34 states per eV and atom at the Fermi level.", "The resistivity times λ is 10.9 × 10⁻¹⁶ Ω m² at 5° from c, 12.7 along b and 17.4 at 5° from the normal to the bc plane, with a harmonic mean of 13.2."]}, "run_times": {"this_property": ["r²SCAN single point with band energies, 13 runs (11 atoms, 243 k-points): from 11 s (bands at 102 k-points) to 36 s (bands at 1,404 k-points) on 16 vCPUs (AMD EPYC), summing to 4.3 min.", "BoltzTraP2, band interpolation and Boltzmann transport, 4 runs (11 atoms, 6 bands): from 9 s (102 irreducible k-points) to 26 s (2,093 irreducible k-points) on 4 vCPUs (AMD EPYC), summing to 57 s.", "BoltzTraP2, band interpolation and Boltzmann transport (11 atoms, 6 bands, 5,615 irreducible k-points): 2.0 min on 32 vCPUs (AMD EPYC).", "Together these used 2.3 vCPU-hours."]}}